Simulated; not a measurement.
{"formula": "PdB2O4", "space_group": "I-42d", "property": "second-order optical susceptibility", "method": {"name": "r²SCAN perturbation theory to third order, for the electrons at low frequency with the ions held", "program": "The DFT code, with our own scripts for the figures over directions", "known_error": "In our tests on CdTe, ZnGeP₂, GaAs and ZnO, whose gaps in r²SCAN are under 1.5 eV, the largest entries were 1.2, 1.2, 1.35 and 3.2 times those measured with infrared light (ZnO's by Zu et al., arXiv:2304.14532), and a smaller entry was far rougher."}, "notes": ["The response has local fields but no excitons, and keeps r²SCAN's own gap, which is about 1.2 eV on its k-mesh, though a mesh can miss the band edges.", "d is half of χ⁽²⁾, in Voigt's notation with x, y and z along a, b and c. Symmetry, and Kleinman's at low frequency, gives the entries that aren't listed, and all change sign in the inverted crystal.", "A powder's d is Kurtz and Perry's root mean square over orientations, which ignores phase matching. The largest d is a size, without its sign.", "Miller's ratio is the powder's d over the cube of the mean linear susceptibility.", "A direction in square brackets is a lattice vector's.", "The remaining notes are on the crystal's structure and ground state.", "In our tests on compounds of Rh, Ir, Pd, Pt or Au with oxygen or a halogen, the gap in r²SCAN was typically 30 to 50% narrower than HSE06's, which may itself be too wide."], "values": {"powder_d_pm_per_V": 0.32, "largest_d_with_pump_and_harmonic_polarised_alike_pm_per_V": 0.44, "light_polarised_for_that_d": "along [112]", "d_pm_per_V": {"d14": -0.38}, "refractive_indices_for_light_polarised": {"across c": 2.06, "along c": 1.999}, "miller_ratio_pm_per_V": 0.01}, "structure": {"cell": {"a": 11.685, "c": 5.709}, "sites": [["Pd", "4a", 0, 0, 0], ["Pd", "8d", 0.4196, 0.25, 0.125], ["B", "8d", 0.9992, 0.25, 0.125], ["B", "16e", 0.1483, 0.6846, 0.4465], ["O", "8d", 0.2487, 0.25, 0.125], ["O", "8d", 0.5893, 0.25, 0.125], ["O", "16e", 0.0698, 0.6625, 0.248], ["O", "16e", 0.0736, 0.1872, 0.2913]], "relaxed_in": "r²SCAN", "starting_structure": "a measured one from the Crystallography Open Database"}, "ground_state": {"method": "r²SCAN", "program": "dft", "energy_above_hull_meV_per_atom": 0, "magnetic_order": "none"}, "run_times": {"this_property": ["r²SCAN DFPT Raman tensors and χ⁽²⁾ with their ground state (42 atoms, 24 k-points, further k-points of its own for the field's response): 9.8 min on 16 vCPUs (Intel Xeon)."]}}